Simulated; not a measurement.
{"formula": "Zr3Fe", "space_group": "C2/m", "property": "magnetic ground state among collinear orders", "method": {"name": "r²SCAN", "program": "dft", "known_error": "On metals of V to Ni other than oxides and halides in our tests, it told rightly whether a magnet has a net moment or is an antiferromagnet in 82 of 96, made strong magnets' net moments 14% too large on average, and gave moments to 13 of 22 that have no magnetic order."}, "notes": ["The moments are spins alone, and a site's is that within a sphere whose radius is about 0.4 of its atom's shortest bond.", "A label such as Zr2 counts that element's sites, in the structure's order.", "r²SCAN puts the magnetic metals Cr, Fe and Co too low in energy beside many of their compounds, so one that has been made can seem unstable, most of all where that element is among its competing phases.", "r²SCAN can give a metal moments that are too large, or that the real one lacks, and can choose the wrong order."], "caution": "Some of these results are doubtful; see the notes after them.", "values": {"magnetic_order": "antiferromagnetic", "kind_of_order_is_decided_in_this_method": true, "net_moment_μB_per_formula_unit": 0.0, "site_moments_μB": {"Zr2": [0.14, -0.14], "Zr3": [0.21, -0.21], "Fe": [1.71, -1.71]}, "list_of_orders": [{"order": "spins opposed in none of the Fe–Fe pairs at 3.30 Å, none at 4.74 Å and all at 5.76 Å", "energy_meV_per_magnetic_atom": -4.4}, {"order": "parallel spins", "energy_meV_per_magnetic_atom": 0}, {"order": "the ground state's order (spins opposed in none of the Fe–Fe pairs at 3.30 Å, half at 4.74 Å and all at 5.76 Å)", "energy_meV_per_magnetic_atom": 0.9}, {"order": "spins opposed in none of the Fe–Fe pairs at 3.30 Å, all at 4.74 Å and all at 5.76 Å", "energy_meV_per_magnetic_atom": 3.9}, {"order": "spins opposed in all of the Fe–Fe pairs at 3.30 Å, half at 4.74 Å and half at 5.76 Å", "energy_meV_per_magnetic_atom": 75}]}, "structure": {"cell": {"a": 11.043, "b": 3.307, "c": 8.854, "beta": 91.85}, "sites": [["Zr", "4i", 0.0718, 0, 0.2599], ["Zr", "4i", 0.3594, 0, 0.4363], ["Zr", "4i", 0.3662, 0, 0.0535], ["Fe", "4i", 0.238, 0, 0.7635]], "relaxed_in": "r²SCAN", "starting_structure": "a measured one from the Crystallography Open Database"}, "ground_state": {"method": "r²SCAN", "program": "dft", "energy_above_hull_meV_per_atom": 77}, "notes_on_the_results": {"notes": ["By their coarse meshes of k-points, the list's energies can be several meV off.", "The crystal's relaxation began in space group Cmcm with 8 atoms in the primitive cell, and didn't keep that symmetry.", "Spins are parallel out to 3.31 Å, and opposed in all of the Fe–Fe pairs at 4.50 Å and in none at 4.97 Å.", "This is the lowest state found from 18 collinear starts. The list's distances and energies, per Fe, are from rougher runs with fewer k-points, on the structure relaxed from parallel spins. With the two compared states relaxed and with the full k-points, this state lies 17.8 meV per Fe below parallel spins. The order that is lowest in the list ends 9.9 meV per Fe above this one. The list leaves out further states, from +10.7 up.", "This order ends lower than in the list, after a relaxation that strains the crystal by up to 1.6% and shifts atoms by up to 0.12 Å."]}}